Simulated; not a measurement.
{"formula": "Zn4BeS5", "space_group": "I-4m2", "property": "infrared spectrum", "method": {"name": "r²SCAN, from the harmonic vibrations at Γ and the Born charges", "program": "dft", "known_error": "In our tests of r²SCAN on 200 measured infrared and Raman lines of 41 crystals, half of the frequencies were within 1.6% and nine in ten within 7%, soft ones worst, but no intensity was compared with a measurement."}, "notes": ["By symmetry, the optical modes are 4A1, seen in Raman spectra alone; and 5B2 + 9E, seen in both Raman and infrared spectra.", "Only a few kinds of bond are examined in naming a mode's motion, so it may also stretch others.", "The lines are at their harmonic, transverse frequencies. Stability away from Γ wasn't calculated. Intensities are areas, averaged over directions and for a mole of the formula as it's written. A relative one has the largest as 100, and is null where symmetry forbids the line. Brackets give the direction of the field that is absorbed. Only the main shares of the kinetic energy are given.", "The remaining notes are on the crystal's structure and ground state.", "The gap in r²SCAN is typically 20 to 30% too narrow, by our tests."], "caution": "Some of these results are doubtful; see the notes after them.", "values": {"infrared_active_lines": 14, "strongest_line_cm-1": 427, "its_intensity_km_per_mol": 1236, "total_intensity_km_per_mol": 3530, "highest_polar_longitudinal_frequency_cm-1": 581, "lines": [{"frequency_cm-1": 73, "symmetry": "E (⊥ c)", "relative_intensity": 0, "raman_active": true, "kinetic_energy": "Zn 75%, S 25%"}, {"frequency_cm-1": 75, "symmetry": "E (⊥ c)", "relative_intensity": 0, "raman_active": true, "kinetic_energy": "Zn 72%, S 26%"}, {"frequency_cm-1": 91, "symmetry": "E (⊥ c)", "relative_intensity": 0, "raman_active": true, "kinetic_energy": "Zn 82%, S 18%"}, {"frequency_cm-1": 123, "symmetry": "A1", "relative_intensity": null, "raman_active": true, "kinetic_energy": "Zn 74%, S 26%"}, {"frequency_cm-1": 140, "symmetry": "B2 (∥ c)", "relative_intensity": 0, "raman_active": true, "kinetic_energy": "Zn 63%, S 34%"}, {"frequency_cm-1": 155, "symmetry": "E (⊥ c)", "relative_intensity": 4, "raman_active": true, "kinetic_energy": "S 61%, Zn 23%, Be 17%"}, {"frequency_cm-1": 208, "symmetry": "A1", "relative_intensity": null, "raman_active": true, "kinetic_energy": "Zn 93%"}, {"frequency_cm-1": 257, "symmetry": "B2 (∥ c)", "relative_intensity": 23, "raman_active": true, "kinetic_energy": "S 53%, Zn 42%", "motion": "stretches Zn–S"}, {"frequency_cm-1": 284, "symmetry": "E (⊥ c)", "relative_intensity": 85, "raman_active": true, "kinetic_energy": "S 71%, Zn 29%", "motion": "stretches Zn–S"}, {"frequency_cm-1": 294, "symmetry": "E (⊥ c)", "relative_intensity": 0, "raman_active": true, "kinetic_energy": "S 76%, Zn 24%", "motion": "stretches Zn–S"}, {"frequency_cm-1": 307, "symmetry": "E (⊥ c)", "relative_intensity": 5, "raman_active": true, "kinetic_energy": "S 81%, Zn 19%", "motion": "stretches Zn–S"}, {"frequency_cm-1": 310, "symmetry": "B2 (∥ c)", "relative_intensity": 39, "raman_active": true, "kinetic_energy": "S 75%, Zn 22%", "motion": "stretches Zn–S"}, {"frequency_cm-1": 315, "symmetry": "E (⊥ c)", "relative_intensity": 3, "raman_active": true, "kinetic_energy": "S 84%, Zn 16%", "motion": "stretches Zn–S"}, {"frequency_cm-1": 340, "symmetry": "A1", "relative_intensity": null, "raman_active": true, "kinetic_energy": "S 93%"}, {"frequency_cm-1": 344, "symmetry": "B2 (∥ c)", "relative_intensity": 0, "raman_active": true, "kinetic_energy": "S 87%", "motion": "stretches Zn–S"}, {"frequency_cm-1": 353, "symmetry": "A1", "relative_intensity": null, "raman_active": true, "kinetic_energy": "S 74%, Zn 26%", "motion": "stretches Zn–S"}, {"frequency_cm-1": 427, "symmetry": "E (⊥ c)", "relative_intensity": 100, "raman_active": true, "kinetic_energy": "Be 79%, S 21%", "motion": "stretches Be–S"}, {"frequency_cm-1": 564, "symmetry": "B2 (∥ c)", "relative_intensity": 26, "raman_active": true, "kinetic_energy": "Be 87%", "motion": "stretches Be–S"}]}, "structure": {"cell": {"a": 3.726, "c": 26.625}, "sites": [["Zn", "4e", 0, 0, 0.1981], ["Zn", "4e", 0, 0, 0.4057], ["Be", "2a", 0, 0, 0], ["S", "2c", 0, 0.5, 0.25], ["S", "4f", 0, 0.5, 0.042], ["S", "4f", 0, 0.5, 0.6462]], "relaxed_in": "r²SCAN", "starting_structure": "a calculated one, made by putting other elements into a structure from the Materials Project or the Crystallography Open Database and relaxing it with the learned potential PET-OMat"}, "ground_state": {"method": "r²SCAN", "program": "dft", "energy_above_hull_meV_per_atom": 22, "magnetic_order": "none"}, "notes_on_the_results": {"notes": ["The second strongest line, at 284 cm⁻¹, is 85% as strong as the strongest, so a small error could make them change places.", "The Born charges, as means over directions and each element's atoms, are 1.95 for Zn, 1.87 for Be and −1.93 for S."]}, "run_times": {"this_property": ["r²SCAN DFPT Γ-point phonons, permittivity and Born charges with their ground state (10 atoms, 49 k-points, further k-points of its own for the field's response): 24 s on 16 vCPUs (AMD EPYC)."]}}